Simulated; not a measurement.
{"formula": "C16H17N3O3", "space_group": "P-1", "property": "relaxed structure and formation energy", "method": {"name": "r²SCAN+rVV10", "program": "dft", "known_error": "On molecular and organic crystals with hydrogen in our tests, none with a Hubbard U, it put 14 formation energies 0.1 eV per atom below their measured enthalpies, and made volumes 5% too small, on average. Its competing phases and elements may have used any of our builds. Put on one zero, their energies agreed within 0.13 meV per atom in nine of ten, but about one magnetic run in fifty ended in another state."}, "notes": ["The hull is built from a list of measured and predicted phases of these elements, in the same method. Most of those were relaxed by a learned potential and then loosely by DFT, which in a few left the potential's cell as it was.", "The formation energy leaves out zero-point energy, which matters with so much hydrogen.", "The cohesive energy is relative to free atoms, and not to free molecules.", "An organic compound can lie far above the hull and still keep, since its bonds change only over high barriers.", "The groups are judged by their atoms' distances, and leave out bonds to metals.", "A label such as C1 counts that element's sites, in the structure's order.", "The formation energy is relative to graphite, H₂ molecules, O₂ molecules and N₂ molecules.", "Our list of phases has no other structure of this formula, so none was compared.", "In a crystal of molecules, the gap in r²SCAN+rVV10 was typically 35 to 45% narrower than by G₀W₀ in our tests."], "values": {"formation_energy_eV_per_atom": -0.062, "energy_above_hull_meV_per_atom": 318, "cohesive_energy_eV_per_atom": 4.83, "band_gap_eV": 3.52, "gap_is_direct": true, "least_direct_gap_eV": 3.52, "density_g_per_cm3": 1.37, "volume_Å3_per_atom": 9.3, "magnetic_order": "none", "covalent_groups_of_non_metals_per_formula_unit": {"C16H17N3O3": 1}, "dimensions_of_bonding": 0, "is_polar": false, "nearest_neighbours_Å": {"C–H": 1.08, "C–O": 1.22, "O–N": 1.24, "N–N": 1.28, "C–N": 1.38, "C–C": 1.39}, "neighbours": {"C1, C2, C4, C6, C8, C9, C10, C12, C14 and C16": "1 H at 1.08 to 1.09 Å and 2 C at 1.39 to 1.40 Å (C–C–C 120 to 121°)", "C3 and C15": "3 C at 1.39 to 1.50 Å", "C5": "2 H at 1.09 Å (109° apart), 1 O at 1.44 Å and 1 C at 1.50 Å (O–C–C 113°)", "C7": "3 H at 1.09 Å and 1 C at 1.49 Å", "C11": "1 O at 1.22 Å, 1 N at 1.38 Å and 1 C at 1.49 Å", "C13": "2 H at 1.09 Å (109° apart), 1 N at 1.46 Å and 1 C at 1.50 Å (N–C–C 112°)", "H1, H2, H3, H4, H5, H6, H7, H8, H9, H10, H11, H12, H13, H14, H15, H16 and H17": "1 C at 1.08 to 1.09 Å", "O1": "1 C at 1.22 Å", "O2": "1 N at 1.24 Å", "O3": "1 N at 1.36 Å and 1 C at 1.44 Å (N–O–C 108°)", "N1": "1 N at 1.28 Å and 1 O at 1.36 Å (N–N–O 108°)", "N2": "2 C at 1.38 and 1.46 Å and 1 N at 1.40 Å", "N3": "1 O at 1.24 Å and 2 N at 1.28 and 1.40 Å"}, "lowest_mixture_of_other_formulas": [{"formula": "NH3·H2O", "space_group": "Pbca", "share_of_atoms": 0.538, "formation_energy_eV_per_atom": -0.675}, {"formula": "C", "share_of_atoms": 0.397}, {"formula": "CH4", "space_group": "I-43m", "share_of_atoms": 0.064, "formation_energy_eV_per_atom": -0.258, "structure_is_from": "the Materials Project"}], "energy_above_that_mixture_meV_per_atom": 318}, "structure": {"cell": {"a": 5.353, "b": 8.374, "c": 16.375, "alpha": 95.36, "beta": 96.63, "gamma": 90.99}, "sites": [["C", "2i", 0.0291, 0.19, 0.0724], ["C", "2i", 0.1128, 0.7647, 0.7935], ["C", "2i", 0.084, 0.1463, 0.2407], ["C", "2i", 0.1396, 0.7416, 0.8768], ["C", "2i", 0.103, 0.1316, 0.3318], ["C", "2i", 0.2245, 0.1002, 0.1059], ["C", "2i", 0.2098, 0.7129, 0.4989], ["C", "2i", 0.2348, 0.2768, 0.7816], ["C", "2i", 0.2533, 0.0788, 0.1898], ["C", "2i", 0.2637, 0.2322, 0.8618], ["C", "2i", 0.3177, 0.5996, 0.4372], ["C", "2i", 0.3615, 0.5992, 0.1068], ["C", "2i", 0.3791, 0.4272, 0.6694], ["C", "2i", 0.3887, 0.556, 0.1872], ["C", "2i", 0.4084, 0.3828, 0.7567], ["C", "2i", 0.4646, 0.2948, 0.9177], ["H", "2i", 0.0573, 0.9362, 0.6517], ["H", "2i", -0.0079, 0.7931, 0.9929], ["H", "2i", 0.0491, 0.7743, 0.4701], ["H", "2i", 0.0764, 0.2295, 0.7382], ["H", "2i", 0.114, 0.2501, 0.3658], ["H", "2i", 0.1437, 0.6414, 0.5445], ["H", "2i", 0.1286, 0.1482, 0.88], ["H", "2i", 0.2465, 0.7127, 0.7544], ["H", "2i", 0.1843, 0.4079, 0.6411], ["H", "2i", 0.2049, 0.5494, 0.0634], ["H", "2i", 0.2911, 0.6688, 0.9011], ["H", "2i", 0.2527, 0.4734, 0.2062], ["H", "2i", 0.3567, 0.0457, 0.0669], ["H", "2i", 0.3483, 0.8039, 0.5283], ["H", "2i", 0.4078, 0.0092, 0.215], ["H", "2i", 0.4365, 0.5516, 0.6655], ["H", "2i", 0.4851, 0.2613, 0.9805], ["O", "2i", 0.2899, 0.4539, 0.4331], ["O", "2i", 0.3038, 0.1033, 0.5854], ["O", "2i", 0.3316, 0.059, 0.3635], ["N", "2i", 0.2922, 0.8972, 0.3542], ["N", "2i", 0.4554, 0.6649, 0.3813], ["N", "2i", 0.4903, 0.832, 0.3854]], "relaxed_in": "r²SCAN+rVV10", "before_relaxation": {"source": "a measured one from the Crystallography Open Database", "space_group": "P-1", "cell": {"a": 5.429, "b": 8.743, "c": 16.342, "alpha": 96.3, "beta": 96.6, "gamma": 92.33}, "sites": [["C", "2i", 0.0174, 0.1816, 0.0818], ["C", "2i", 0.0895, 0.7773, 0.7799], ["C", "2i", 0.1067, 0.1405, 0.2492], ["C", "2i", 0.1305, 0.7531, 0.8626], ["C", "2i", 0.136, 0.12, 0.3405], ["C", "2i", 0.2118, 0.1011, 0.1112], ["C", "2i", 0.2175, 0.712, 0.4988], ["C", "2i", 0.242, 0.2811, 0.7864], ["C", "2i", 0.2545, 0.0754, 0.1935], ["C", "2i", 0.2696, 0.2389, 0.8663], ["C", "2i", 0.3166, 0.6031, 0.4355], ["C", "2i", 0.362, 0.5968, 0.1046], ["C", "2i", 0.3861, 0.4241, 0.6738], ["C", "2i", 0.388, 0.5573, 0.1837], ["C", "2i", 0.4097, 0.3817, 0.7618], ["C", "2i", 0.4673, 0.3014, 0.9217], ["H", "2i", 0.0078, 0.9436, 0.6476], ["H", "2i", 0.0149, 0.8076, 0.9756], ["H", "2i", 0.0845, 0.7681, 0.4718], ["H", "2i", 0.1042, 0.2393, 0.7483], ["H", "2i", 0.1354, 0.2221, 0.3733], ["H", "2i", 0.1516, 0.6542, 0.5403], ["H", "2i", 0.1531, 0.1676, 0.8826], ["H", "2i", 0.1986, 0.7365, 0.7426], ["H", "2i", 0.2114, 0.4049, 0.6486], ["H", "2i", 0.2245, 0.554, 0.0666], ["H", "2i", 0.2612, 0.6914, 0.881], ["H", "2i", 0.2688, 0.4889, 0.2009], ["H", "2i", 0.3216, 0.0612, 0.0739], ["H", "2i", 0.3512, 0.7853, 0.5259], ["H", "2i", 0.385, 0.0131, 0.2114], ["H", "2i", 0.4299, 0.5354, 0.6752], ["H", "2i", 0.4873, 0.2756, 0.977], ["O", "2i", 0.2849, 0.4632, 0.4294], ["O", "2i", 0.2938, 0.1157, 0.5852], ["O", "2i", 0.3625, 0.0475, 0.3665], ["N", "2i", 0.3064, 0.8905, 0.3546], ["N", "2i", 0.4537, 0.6638, 0.3777], ["N", "2i", 0.4969, 0.8291, 0.3858]]}}, "measured": ["Measured at 150 K: a = 5.429 Å, b = 8.743 Å, c = 16.342 Å, α = 96.30°, β = 96.60° and γ = 92.33° (Holland et al., The Journal of organic chemistry, 2014; COD 4029955). The relaxed volume is 5.1% smaller. In the measured cell, the relaxed fractional coordinates put every atom but H within 0.28 Å of its measured place, and every H within 0.43 Å. A measured place of H is often rough, above all where it was found with X-rays, which hardly see H and put it too near the atom that it is bonded to."], "notes_on_the_results": {"notes": ["DFT reaches this structure both by itself and after a learned potential has taken the relaxation's first steps. No distortion of lower symmetry was looked for, except any that an order of spins or orbitals brings, so the crystal may be unstable against one.", "Its volume ends 5% smaller than in the measured structure from which it began. The calculation leaves out thermal and zero-point expansion.", "The strongest bonds, judged by their lengths, form separate C₁₆H₁₇O₃N₃ groups, and the shortest contact between those is H–O at 2.09 Å. Between atoms other than H it is C–O at 2.88 Å.", "No moments survive from a start with parallel spins.", "The band gap is direct, at the zone-boundary point k = (0.5, 0, 0). The conduction bands are as low at the zone-boundary point k = (0.5, 0, −0.5), to within 0.01 eV. Here k is in the reciprocal axes of the conventional cell."]}, "run_times": {"relaxation_and_ground_state": ["The learned potential PET-MAD, first guess at the structure, which DFT may not use (78 atoms): 40 s on 4 vCPUs (Intel Xeon).", "r²SCAN+rVV10 single point, 2 runs (78 atoms, spin-polarised): 18 s (12 k-points) and 22 s (16 k-points) on 16 vCPUs (Intel Xeon).", "r²SCAN+rVV10 relaxation, 5 runs (78 atoms): from 13 s (16 k-points, 2 steps) to 58 s (12 k-points, 18 steps) on 16 vCPUs (Intel Xeon), summing to 3.6 min.", "r²SCAN+rVV10 single point with band energies, 2 runs (78 atoms, 16 k-points): 17 s (bands at 14 k-points) and 30 s (bands at 64 k-points) on 16 vCPUs (Intel Xeon).", "Together these used 83 vCPU-minutes."]}}